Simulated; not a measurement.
{"formula": "TlBe2(BO3)F2", "space_group": "R32", "property": "Pockels effect", "method": {"name": "r²SCAN perturbation theory for χ⁽²⁾, the Raman tensors, the Born charges and the vibrations at Γ, in a clamped cell at 0 K and at low optical frequency", "program": "The DFT code, with our own scripts for combining those by Veithen, Gonze and Ghosez's formula", "known_error": "In our tests on ten bulk crystals with gaps over 1.5 eV in r²SCAN, a main entry was typically 16% from the measured one and 0.6 to 1.3 times it, but three or four times off against films of AlN and GaN, and other entries were rougher."}, "notes": ["r is in Voigt's notation, with x along a and z along c. Symmetry gives the entries that aren't listed, and all change sign in the inverted crystal.", "Each largest value is over all polarisations of the light and directions of the field. The field's sense, which isn't given, is the one that makes r positive, and its parts' signs follow that.", "A field E changes the refractive index n by −n³rE/2.", "A direction in square brackets is a lattice vector's.", "The tests that give the known error had no compound of Tl.", "The values leave out spin–orbit coupling.", "The remaining notes are on the crystal's structure and ground state.", "The gap in r²SCAN is typically 20 to 30% too narrow, by our tests.", "With spin–orbit coupling a gap in r²SCAN is usually too narrow, so it needn't be nearer the real one than the gap without."], "structure": {"cell": {"a": 4.439, "c": 19.669}, "sites": [["Tl", "3a", 0, 0, 0], ["Be", "6c", 0, 0, 0.195], ["B", "3b", 0, 0, 0.5], ["O", "9e", 0.3088, 0, 0.5], ["F", "6c", 0, 0, 0.273]], "relaxed_in": "r²SCAN", "starting_structure": "a measured one from the Crystallography Open Database"}, "values": {"largest_r_pm_per_V": 0.57, "largest_n3r_pm_per_V": 2.56, "largest_n3r_over_the_permittivity_along_the_field_pm_per_V": 0.22, "of_the_largest_r": {"light_polarised": "at θ = 77° from z and φ = −30° from x", "field": "along [110]", "electrons_part_pm_per_V": 0.38, "ions_part_pm_per_V": 0.19, "clamped_permittivity_along_the_field": 11.5, "vibrations_that_give_most": [{"frequency_cm-1": 49, "part_pm_per_V": 0.23, "kinetic_energy": "36% on O, 35% on Tl, 11% on F and 11% on Be"}, {"frequency_cm-1": 206, "part_pm_per_V": -0.14, "kinetic_energy": "91% on F"}, {"frequency_cm-1": 349, "part_pm_per_V": 0.1, "kinetic_energy": "72% on O and 21% on F"}]}, "r_pm_per_V": {"r11": -0.54, "r41": 0.13}, "electrons_parts_pm_per_V": {"r11": -0.4, "r41": 0.0}, "ions_parts_pm_per_V": {"r11": -0.15, "r41": 0.13}, "refractive_indices_for_light_polarised": {"across c": 1.651, "along c": 1.598}}, "ground_state": {"method": "r²SCAN", "program": "dft", "energy_above_hull_meV_per_atom": 0, "magnetic_order": "none"}, "notes_on_the_results": {"notes": ["The electrons' response keeps r²SCAN's own gap, which is about 4.8 eV on its k-mesh, though a mesh can miss the band edges. The cell is clamped, as above its acoustic resonances, so the part that a piezoelectric strain adds is left out.", "An assumed error of 0.06 eV/Å² in the force constants could change the largest r by about 0.08 pm/V.", "The product n³r is largest for about the same light and field as r.", "The ratio of n³r to the clamped permittivity along the field is largest for about the same light and field as r."]}, "run_times": {"this_property": ["r²SCAN DFPT Raman tensors and χ⁽²⁾ with their ground state (9 atoms, 4×4×4 k-mesh, 5×5×5 k-mesh for the density and further k-points of its own for the field's response): 15 s on 16 vCPUs (AMD EPYC).", "r²SCAN DFPT Γ-point phonons, permittivity and Born charges with their ground state (9 atoms, 108 k-points, further k-points of its own for the field's response): 8 s on 16 vCPUs (AMD EPYC).", "Together these used 6.1 vCPU-minutes."]}}